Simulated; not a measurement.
{"formula": "Ga3AlSb4", "space_group": "P-43m", "property": "doping limits", "method": {"name": "r²SCAN+rVV10 supercells of the charged native defects, at one k-point, corrected for their size, and set against HSE06's band edges", "program": "VASP 6.6.1, with our DFT code for the band edges and the permittivity, and pydefect 0.10.1 for the correction", "known_error": "Where two crystals' limits differed by 0.75 eV or more, the one with the lower value had reached the higher measured carrier density in 26 of 26 p-type pairs, mostly against three oxides, and 36 of 47 n-type ones, and in wide gaps the limits can be too hopeful by 0.7 eV or more."}, "notes": ["A limit is the Fermi level at which the first of these native defects costs nothing, and says nothing of whether a dopant dissolves or is shallow.", "The remaining notes are on the crystal's structure and ground state.", "Without spin–orbit coupling, a narrow gap in r²SCAN+rVV10 of a compound of Sb, Te, Hg or Tl can be too wide as well as too narrow.", "With spin–orbit coupling a gap in r²SCAN+rVV10 is usually too narrow, so it needn't be nearer the real one than the gap without."], "caution": "Some of these results are doubtful; see the notes after them.", "values": {"host_band_gap_eV": 1.06, "p_type_limit_above_valence_band_eV": -0.74, "n_type_limit_below_conduction_band_eV": -0.12, "growth_for_these_limits": "the best for each doping"}, "structure": {"cell": {"a": 6.119}, "sites": [["Ga", "3c", 0, 0.5, 0.5], ["Al", "1a", 0, 0, 0], ["Sb", "4e", 0.2507, 0.2507, 0.2507]], "relaxed_in": "r²SCAN+rVV10", "starting_structure": "an ordered model of a disordered alloy, made by putting other elements into a structure from the Materials Project or the Crystallography Open Database and relaxing it with the learned potential PET-OMat"}, "ground_state": {"method": "r²SCAN+rVV10", "program": "our DFT code", "energy_above_hull_meV_per_atom": 2, "magnetic_order": "none"}, "notes_on_the_results": {"notes": ["The limits are from vacancies of Ga, Al and Sb; interstitial Ga, Al and Sb; the antisites Sb on Ga, Sb on Al, Ga on Sb, Ga on Al and Al on Sb. Net charges are in brackets, with any spin. With its electrons paired, each is taken at its usual charges, or, if it has none, at growing charges of both signs, up to one that is too great for it, and beyond 4 only as far as its ions' full charges lead. Unpaired electrons are tried where one of those states has a level for them. A listed state needn't be the defect's stable one anywhere in the gap, and at a high charge may include carriers that the host traps beside it. The supercell has 48 atoms, and its images lie 10.6 Å apart. There, at one mean-value k-point, away from Γ, VASP relaxed 53 defect structures with PBEsol, and then, with r²SCAN+rVV10, each defect's best at each charge that it held. A relaxation stops, often at its first step in the second functional, once it is predicted to gain under 4 meV more in the first or 8 meV in the second, and that gain is counted. One that runs out of steps may have up to 50 meV left. The size correction (after Kumagai and Oba) uses a static permittivity of 14.8.", "Aligned by the mean electrostatic potential, HSE06's valence-band top lies 0.15 eV below r²SCAN+rVV10's, and its conduction-band bottom 0.20 eV above r²SCAN+rVV10's, whose gap is 0.71 eV with the supercell's settings. These values leave out spin–orbit coupling, which narrows the ground state's gap by 0.22 eV. The chemical potentials are bounded by the crystal's competing phases, calculated in our DFT code with r²SCAN+rVV10 at 0 K. Any lower form of its own formula is ignored. These energies put the crystal 2 meV per atom above its competing phases of other formulas, which is within the functional's error, so it is taken as level with them, which narrows the chemical potentials' range or fixes them.", "p-type limit: −0.74 eV, counted from the valence-band top into the gap, and so inside the band. Only with the Fermi level there would Sb on Al (2+) cost nothing. This is with chemical potentials, counted from the elements at 0 K, of 0.00 eV for Ga, −0.06 eV for Al and −0.41 eV for Sb, in equilibrium with elemental Ga, solid AlSb from the Materials Project and solid GaSb from the Materials Project.", "In that growth, with the Fermi level at the valence-band top, the formation energies, in the order in which the donors would pin it, are 1.47 eV for Sb on Al (2+), 2.29 eV for interstitial Al (3+), 1.57 eV for Sb on Ga (2+), 2.63 eV for interstitial Ga (3+), 1.94 eV for interstitial Ga (2+, spin 1/2), 2.00 eV for interstitial Al (2+, spin 1/2), 3.42 eV for the Sb vacancy (3+), 3.58 eV for interstitial Sb (3+), 1.50 eV for interstitial Ga (+), 3.27 eV for the Sb vacancy (2+, spin 1/2), 3.75 eV for interstitial Sb (2+, spin 1/2), 1.88 eV for Sb on Al (+, spin 1/2), 1.89 eV for Sb on Ga (+, spin 1/2), 2.04 eV for interstitial Al (+), 2.86 eV for the Sb vacancy (+) and 3.36 eV for interstitial Sb (+). Where a defect costs more at a greater charge, by these energies it never takes that charge with the Fermi level in the gap. Sb on Al (2+) has 4 Sb at 2.83 Å, where Al had 4 Sb at 2.66 Å.", "n-type limit: −0.12 eV, counted from the conduction-band bottom into the gap, and so inside the band. Only with the Fermi level there would the Al vacancy (3−) and Ga on Sb (2−) cost nothing. By HSE06's edges that is too near the edge to tell whether n-type doping is hindered. This is with chemical potentials, counted from the elements at 0 K, of −0.27 eV for Ga, −0.33 eV for Al and −0.14 eV for Sb, in equilibrium with solid AlSb from the Materials Project and solid GaSb from the Materials Project.", "In that growth, with the Fermi level at the conduction-band bottom, the formation energies, in the order in which the acceptors would pin it, are 0.37 eV for the Al vacancy (3−), 0.24 eV for Ga on Sb (2−), 0.40 eV for the Ga vacancy (3−), 0.78 eV for Al on Sb (2−), 0.96 eV for the Al vacancy (2−, spin 1/2), 1.01 eV for the Ga vacancy (2−, spin 1/2), 1.68 eV for the Sb vacancy (3−), 1.03 eV for Ga on Sb (−, spin 1/2), 3.24 eV for interstitial Sb (3−), 2.23 eV for the Sb vacancy (2−, spin 1/2), 1.50 eV for Al on Sb (−, spin 1/2), 3.35 eV for interstitial Sb (2−, spin 1/2), 2.60 eV for the Sb vacancy (−) and 3.07 eV for interstitial Sb (−). Where a defect costs more at a greater charge, by these energies it never takes that charge with the Fermi level in the gap. Around the Al vacancy (3−), its 4 nearest Sb (at first 2.66 Å away) move about 0.3 Å inwards.", "Ga on Al (2−) and Ga on Al (−) are left out, since each doesn't hold that charge here, and gives electrons to the conduction band or to distant atoms. Whether a defect holds a charge was tested only in PBEsol or r²SCAN, so a state that is left out might be held with the Fermi level between r²SCAN's band edge and HSE06's. The n-type limit lies beyond r²SCAN's own band edge, so such a state could pin the Fermi level sooner. Far inside a band, a charge state that wasn't calculated can form first. So may one that the defect doesn't hold at the band's edge. Such a limit can therefore be too hopeful, by up to about 1 eV."]}, "run_times": {"this_property": ["Our DFT code, r²SCAN single point, 2 runs (8 atoms): 6 s (54 k-points) and 10 s (256 k-points) on 4 vCPUs (AMD EPYC).", "Our DFT code, r²SCAN single point with band energies, 3 runs (8 atoms, 5×5×5 k-mesh): from 6 s (bands at 4 k-points) to 12 s (bands at 36 k-points) on 4 vCPUs (AMD EPYC), summing to 27 s.", "Our DFT code, HSE06 single point with band energies (8 atoms, 5×5×5 k-mesh, bands at 2 k-points): 44 s on 16 vCPUs (AMD EPYC).", "Our DFT code, r²SCAN DFPT Γ-point phonons, permittivity and Born charges with their ground state (8 atoms, 256 k-points, 256-point k-mesh for the density and further k-points of its own for the field's response): 49 s on 16 vCPUs (AMD EPYC).", "pydefect, finite-size charge corrections, 83 runs: 2 to 3 s each on 4 vCPUs, summing to 2.9 min.", "Its runs, timed or not, include those on the perfect crystal, and any on an element, but not those behind its hull of competing phases."]}}